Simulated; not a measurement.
{"formula": "Gd3OsAl3Ge2", "space_group": "P-62m", "property": "optical response and colour of a metal", "method": {"name": "r²SCAN", "program": "dft", "known_error": "In our tests on 21 metals, its reflectance near 633 nm missed the measured one by 4 percentage points in the median, but by 19 to 28 in copper, TiN and AuAl₂, and in an earlier test by 38 in VN."}, "notes": ["The spectrum is that of independent particles, without local fields or spin–orbit coupling. The free electrons' damping isn't calculated, but taken as 0.1 eV. The transitions between bands are smeared by 0.1 eV, and their lifetimes, which would smooth peaks and dips, are left out.", "A reflectance is a flat surface's at normal incidence, and the colour is that of its mirror reflection in daylight. They and ε are means over polarisations. The film is free-standing and has that mean ε, and the sunlight is AM1.5G. The sphere is far smaller than the wavelength, and a value for a range is a mean over photon energy. The dip is the lowest clear local minimum from 390 to 750 nm, and its place is only rough.", "These are the figures of the magnetic order that is given, and can change much with that order. The plasma energy and colour can be far off if the moments are false. r²SCAN misplaces the f levels of Gd, so the transitions from or to them are unreliable.", "The lowest plasmon is taken as the first energy at which ε₁ rises through zero with an ε₂ under 2, or under 5 if that zero is sharp. The strongest peak of energy loss can lie far higher. Over 8 eV ε₁ often grazes zero, so the plasmon can be many eV wide, and another zero could have counted. Its energy hasn't been tested against measurement.", "The remaining notes are on the crystal's structure and ground state.", "r²SCAN can choose the wrong magnetic order in a metal."], "structure": {"cell": {"a": 7.01, "c": 4.279}, "sites": [["Gd", "3f", 0.4154, 0, 0], ["Os", "1a", 0, 0, 0], ["Al", "3g", 0.7771, 0, 0.5], ["Ge", "2d", "1/3", "2/3", 0.5]], "relaxed_in": "r²SCAN", "starting_structure": "a calculated one from the Open Quantum Materials Database"}, "values": {"unscreened_plasma_energy_of_free_electrons_eV": 2.18, "polarisation_of_plasmon_and_onset": "none, as they are those of the mean ε", "lowest_plasmon_eV": 15.3, "interband_onset_eV": null, "reflectance_percent": {"450 nm": 50, "550 nm": 45, "633 nm": 48, "650 nm": 48}, "permittivity_at_633_nm": {"ε1": 12, "ε2": 19}, "dip_in_reflectance": {"wavelength_nm": 560, "reflectance_percent": 45}, "interband_ε2": {"0.5 eV": 12, "0.75 eV": 10, "1 eV": 13, "1.25 eV": 16, "1.5 eV": 18, "2 eV": 18, "3 eV": 21, "5 eV": 9.8}, "colour_CIELAB": {"L*": 74, "a*": 2, "b*": -4, "C*": 4}, "sunlight_absorbed_by_an_opaque_piece_percent": 53, "daylight_through_a_10_nm_film_percent": 24, "width_of_hyperbolic_range_eV": 0.0, "absorption_of_a_small_sphere_in_water_um2_per_um3": {"400 to 700 nm": 8.9, "700 to 1350 nm": 3.2}, "mean_interband_ε2_from_800_to_2500_nm": 14}, "ground_state": {"method": "r²SCAN", "program": "dft", "energy_above_hull_meV_per_atom": 0, "magnetic_order": "ferromagnetic"}, "notes_on_the_results": {"notes": ["The free electrons' plasma energy is 2.18 eV (2.1 across c and 2.3 along c). The mean ε₁ first rises through zero at 0.47 eV, but with an ε₂ of 17 that is too damped to count as a plasmon. The lowest zero that is sharp, or has little loss, is the plasmon at 15.30 eV.", "Up to 8 eV, the mean ε₂ of the transitions between bands has local peaks of 20 at 1.7 eV and 22 at 2.8 eV. It is already over 1 at 0.3 eV, the lowest energy that is looked at, so no onset is given. A clear window, in which it stays under 1 just above the plasmon, is looked for only where the plasmon lies under 5 eV.", "At 633 nm, depending on the polarisation, it reflects 49% across c and 46% along c, a contrast of 3 points.", "The absorption of a small sphere of it in water has no strong, clear peak between 0.5 and 5 eV, but rises to 54 μm² per μm³ by 5 eV. The sphere's plasmon needs ε₁ near −3.5 and a small ε₂.", "From 3.28 eV to 3.65 eV, ε₁ is negative for one polarisation and positive for another, and that is the widest of several such stretches. But to count as hyperbolic it has to be larger in size than ε₂ in both, and no such range is 0.05 eV wide. Within that stretch it comes nearest at 3.40 eV, where ε is −1.7 + 19i across c and 2.4 + 18i along c."]}, "run_times": {"this_property": ["r²SCAN single point with independent-particle optics (9 atoms, 576 k-points, 160 bands, k·p interpolation between the k-points, spin-polarised): 7.3 min on 4 vCPUs (Intel Xeon)."]}}